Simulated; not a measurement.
{"formula": "NdCuOTe", "space_group": "P4/nmm", "property": "large polarons", "method": {"name": "r²SCAN, by Fröhlich's model and Feynman's solution of it, from the band masses, the Born charges and the vibrations at Γ", "program": "our DFT code", "known_error": "In our tests on six simple semiconductors and halides, the electrons' coupling lay within 20% of the value that follows from measurements in five (listed by Devreese, arXiv:cond-mat/0004497) and was half of it in CuCl (whose measured phonon we took from memory), and holes, edges of d or f bands and compounds of Pb, Bi or Po weren't tested; none of those tests used our PAW files with 4f in the core."}, "notes": ["Spin–orbit coupling is left out. Where an edge is made of the levels of Te, other than s levels, it can change that carrier's mass severalfold, and the other values change with the mass.", "With 4f held in the core, the band edges are those of the other electrons, and the real crystal may have a 4f level between them.", "Masses are in electron masses, at the polar phonons' energy from each band edge, and α is the Fröhlich coupling. The model leaves out short-range forces, which can trap a carrier whatever its α.", "Here k is in the reciprocal vectors of the cell that is given.", "The remaining notes are on the crystal's structure and ground state.", "Nd is calculated as trivalent, with its 4f electrons held in the core, so their moment and levels are left out. Its PAW file is pslibrary's, regenerated with an added f projector that was set by agreement with VASP.", "r²SCAN puts Cu's and Ag's filled d levels too high, so such a compound's gap is typically 0.6 to 1.1 eV too narrow, and can close.", "With spin–orbit coupling a gap in r²SCAN is usually too narrow, so it needn't be nearer the real one than the gap without.", "The ground state's values with spin–orbit coupling are our DFT code's without it, plus the changes that VASP finds in r²SCAN, since our DFT code can't add it with our PAW files that hold 4f electrons in the core."], "caution": "The crystal's structure or ground state is in some doubt; see the notes after the results.", "structure": {"origin_choice": 2, "cell": {"a": 4.111, "c": 9.396}, "sites": [["Nd", "2c", 0.25, 0.25, 0.3771], ["Cu", "2a", 0.75, 0.25, 0], ["O", "2b", 0.75, 0.25, 0.5], ["Te", "2c", 0.25, 0.25, 0.8223]], "relaxed_in": "r²SCAN", "starting_structure": "a calculated one from the Materials Project"}, "values": {"electron_frohlich_coupling": 1.52, "electron_polaron_binding_meV": 52, "electron_polaron_mass_m_e": 1.3, "hole_frohlich_coupling": 1.34, "hole_polaron_binding_meV": 46, "hole_polaron_mass_m_e": 0.8, "mean_longitudinal_polar_phonon_meV": 33}, "ground_state": {"method": "r²SCAN", "program": "our DFT code", "energy_above_hull_meV_per_atom": 23, "magnetic_order_without_4f_moments": "none"}, "notes_on_the_results": {"notes": ["ε∞ is 7.94 and ε₀ is 17.3, and 1/ε∞ − 1/ε₀, as a mean over directions, is 0.0683. The longitudinal polar modes that screen most lie between 11 and 62 meV. One mean stands for them only roughly.", "Electrons, at a point near k = (0.39, 0.39, 0.05): the conductivity mass is 0.94, and α uses ⟨√m⟩² = 1.1. Summed over the polar modes, α is 1.52, and with a mean phonon of 33 meV the length √(ħ/2mω) is 10.3 Å. The polaron is bound by 51.6 meV, and its mass is 1.3. With the band's anisotropy, the coupling is taken to add to the polaron's mass as α = 1.81 would in a round band. By direction and band, the masses run from about 0.47 to 2.0 or more, so one mass stands for them only roughly.", "Holes, at Γ: the conductivity mass is 0.59, and α uses ⟨√m⟩² = 0.83, over 2 bands. Summed over the polar modes, α is 1.34, and with a mean phonon of 33 meV the length √(ħ/2mω) is 11.7 Å. The polaron is bound by 45.6 meV, and its mass is 0.80. With the band's anisotropy, the coupling is taken to add to the polaron's mass as α = 1.64 would in a round band. By direction and band, the masses run from about 0.20 to 4.4 or more, so one mass stands for them only roughly.", "The remaining notes are on the crystal's structure and ground state.", "The ground state's band edges weren't searched for again with spin–orbit coupling, so its gap with that may be too wide."]}, "run_times": {"this_property": ["Our DFT code, r²SCAN DFPT Γ-point phonons, permittivity and Born charges with their ground state (8 atoms, 100 k-points, 400-point k-mesh for the field's response in a reduced basis, 1,176-point k-mesh for the sum of the electric susceptibility): 3.3 min on 16 vCPUs (Intel Xeon).", "Our DFT code, r²SCAN single point with band energies (8 atoms, 64 k-points, bands at 190 k-points): 4 s on 16 vCPUs (AMD EPYC).", "Our DFT code, r²SCAN single point with band energies, 2 runs (8 atoms, 64 k-points): 11 s (bands at 1 k-point) and 20 s (bands at 49 k-points) on 4 vCPUs (Intel Xeon).", "Together these used 56 vCPU-minutes."]}}